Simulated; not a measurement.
{"formula": "CuTi4N3", "space_group": "P6_3/mmc", "property": "relaxed structure and formation energy", "method": {"name": "r²SCAN", "program": "dft", "known_error": "On compounds other than oxides and halides in our tests, it missed measured formation enthalpies by 0.06 eV per atom and volumes by 1.6% on average. Its competing phases and elements may have used any of our builds. Put on one zero, their energies agreed within 0.13 meV per atom in nine of ten, but about one magnetic run in fifty ended in another state."}, "notes": ["A learned potential took the relaxation's first steps, and DFT finished it. No distortion of lower symmetry was looked for, except any that an order of spins or orbitals brings, so the crystal may be unstable against one.", "The hull is built from a list of measured and predicted phases of these elements, in the same method. Most of those were relaxed by a learned potential and then loosely by DFT, which in a few left the potential's cell as it was.", "In our tests the cohesive energies of 22 transition metals missed by 0.4 eV per atom on average, and a compound carries its elements' errors in proportion.", "The states at the Fermi level are averaged over about 0.1 eV.", "A label such as Ti1 counts that element's sites, in the structure's order.", "The formation energy is relative to fcc Cu, ω-Ti (lower in r²SCAN than its usual form) and N₂ molecules.", "Our list of phases has no other structure of this formula, so none was compared."], "structure": {"cell": {"a": 2.976, "c": 22.832}, "sites": [["Cu", "2c", "1/3", "2/3", 0.25], ["Ti", "4e", 0, 0, 0.1582], ["Ti", "4f", "1/3", "2/3", 0.0549], ["N", "2a", 0, 0, 0], ["N", "4f", "1/3", "2/3", 0.6081]], "relaxed_in": "r²SCAN", "before_relaxation": {"source": "a calculated one from the Open Quantum Materials Database", "space_group": "P6_3/mmc", "cell": {"a": 2.983, "c": 22.93}, "sites": [["Cu", "2c", "1/3", "2/3", 0.25], ["Ti", "4e", 0, 0, 0.158], ["Ti", "4f", "1/3", "2/3", 0.0548], ["N", "2a", 0, 0, 0], ["N", "4f", "1/3", "2/3", 0.6083]]}}, "values": {"formation_energy_eV_per_atom": -1.472, "energy_above_hull_meV_per_atom": 78, "cohesive_energy_eV_per_atom": 6.1, "band_gap_eV": 0.0, "states_at_fermi_level_per_eV_per_atom": 0.4, "unenhanced_sommerfeld_coefficient_mJ_per_K2_per_mol_of_atoms": 0.93, "density_g_per_cm3": 5.63, "volume_Å3_per_atom": 10.95, "magnetic_order": "none", "dimensions_of_bonding": 3, "is_polar": false, "nearest_neighbours_Å": {"Ti–N": 2.06, "Cu–Ti": 2.71}, "neighbours": {"Cu": "6 Ti at 2.71 Å and 6 Cu at 2.98 Å [anticuboctahedron]", "Ti1": "3 N at 2.06 Å, 3 Cu at 2.71 Å and 9 Ti (3 at 2.92 and 6 at 2.98 Å)", "Ti2": "6 N (3 at 2.10 and 3 at 2.13 Å) and 12 Ti (3 at 2.92, 6 at 2.98 and 3 at 3.04 Å) [TiN₆ octahedron]", "N1": "6 Ti at 2.13 Å", "N2": "6 Ti (3 at 2.06 and 3 at 2.10 Å)"}, "lowest_mixture_of_other_formulas": [{"formula": "Ti6N5", "space_group": "C2/m", "share_of_atoms": 0.764, "formation_energy_eV_per_atom": -1.854, "structure_is_from": "Alexandria"}, {"formula": "TiCu4", "space_group": "Pnma", "share_of_atoms": 0.139, "formation_energy_eV_per_atom": -0.091, "structure_is_from": "the Materials Project"}, {"formula": "Ti4CuN2", "space_group": "Cmcm", "share_of_atoms": 0.097, "formation_energy_eV_per_atom": -1.253, "structure_is_from": "Alexandria"}], "energy_above_that_mixture_meV_per_atom": 78}, "notes_on_the_results": {"notes": ["Through its 3 N, Ti1 shares edges with 3 Ti, and corners with 9 Ti (Ti–N–Ti 92 to 178°). Through its 6 N, Ti2 shares edges with 12 Ti, and corners with 6 Ti (Ti–N–Ti 178 to 180°). That count leaves out Cu.", "No lower state came from starting with parallel spins."]}, "run_times": {"relaxation_and_ground_state": ["The learned potential PET-MAD, first guess at the structure, which DFT may not use (16 atoms): 13 s on 4 vCPUs (Intel Xeon).", "r²SCAN single point, 4 runs (16 atoms): from 11 s (64 k-points, spin-polarised) to 43 s (288 k-points, spin-polarised, light settings) on 4 vCPUs (Intel Xeon), summing to 1.9 min.", "r²SCAN single point (16 atoms, 867 k-points): 8 s on 16 vCPUs (AMD EPYC).", "r²SCAN relaxation, 2 runs (16 atoms, 6 steps): 9 s (294 k-points) and 14 s (867 k-points) on 16 vCPUs (AMD EPYC).", "r²SCAN single point with band energies (16 atoms, 338 k-points, bands at 122 k-points): 8 s on 16 vCPUs (AMD EPYC).", "Together these used 19 vCPU-minutes."]}}